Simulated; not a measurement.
{"formula": "Ra2MgSb2", "space_group": "Ibam", "property": "Mössbauer parameters", "of": {"nucleus": "121Sb"}, "method": {"name": "r²SCAN+rVV10", "program": "dft", "known_error": "In our tests its isomer shifts missed 16 measured ones by 0.5 mm/s on average, and its quadrupole couplings missed 83 measured ones of various elements, three of them Sb's, by 10% in the median."}, "notes": ["The parameters are for atoms at rest. Velocities are for the γ ray of 37.13 keV. The coupling is eQVzz, for the ground level's tabulated quadrupole moment Q of −543 mb (Stone, IAEA, INDC(NDS)-0833, 2021).", "The isomer shift is against InSb, from the density at the nucleus by a straight line that is fitted to the measured shifts of 16 sites. In our tests that line put InSb itself at +0.47 mm/s, and not at zero. How well it ranks similar crystals hasn't been tested.", "Spin–orbit coupling is left out, which can move the gradients at and beside Sb. In our tests it moved some heavy elements' by next to nothing, and Bi's in Bi₂Se₃ by over half.", "Where the asymmetry is near 1, the signs and Vzz's axis say little.", "The remaining notes are on the crystal's structure and ground state.", "Nearly all the compounds of Ra from which the hull is built are copies of like elements' compounds, so a missing competing phase is likelier than usual.", "Without spin–orbit coupling, a narrow gap in r²SCAN+rVV10 of a compound of Sb, Te, Hg or Tl can be too wide as well as too narrow."], "values": {"sites": {"Sb": {"isomer_shift_mm_per_s": 1.22, "quadrupole_coupling_mm_per_s": 2.01, "Vzz_1e21_V_per_m2": -4.58, "asymmetry": 0.81, "Vzz_axis": "at 86° to its shortest bond (to Mg)"}}}, "structure": {"cell": {"a": 7.582, "b": 14.663, "c": 7.174}, "sites": [["Ra", "8j", 0.1871, 0.3584, 0], ["Mg", "4a", 0, 0, 0.25], ["Sb", "8j", 0.2083, 0.1106, 0]], "relaxed_in": "r²SCAN+rVV10", "starting_structure": "a guess, made by putting other elements into another crystal's structure, with its cell estimated from like compounds, by learned potentials and a fit to DFT's volumes"}, "ground_state": {"method": "r²SCAN+rVV10", "program": "dft", "energy_above_hull_meV_per_atom": 0, "magnetic_order": "none"}, "notes_on_the_results": {"notes": ["By Löwdin's projections, Sb's valence shell holds 1.56 s and 4.25 p electrons, of which the p orbital along the axis of Vzz holds 1.43 electrons, and the two across it 1.41 each on average. These counts move charge from anions to cations, so they compare only between sites with like neighbours, and to about 0.03 electron. In our tests an imbalance of under 0.2 electron followed the gradient poorly. In a few test crystals an s electron was worth about −19 mm/s of shift, and a p electron +1."]}, "run_times": {"this_property": ["r²SCAN+rVV10 single point with electric field gradients (10 atoms, 96 k-points): 43 s on 4 vCPUs (Intel Xeon).", "r²SCAN+rVV10 single point (10 atoms, 96 k-points): 52 s on 4 vCPUs (Intel Xeon).", "Together these used 6.3 vCPU-minutes."]}}